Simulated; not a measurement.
{"series": "Guests making the same hops into vacancies of amorphous W₆₄B₂₀N₁₆, in which only the guest changes", "guest": "P", "host": "amorphous W₆₄B₂₀N₁₆", "what": "One P atom on a site of W, hopping into a vacancy of that site's element beside it. A real glass needn't diffuse by vacancies, which can close up, above all when it's warm.", "method": "Plane-wave PAW DFT in our DFT code, in neutral cells at the host's own lattice, with a Gaussian smearing of 0.1 eV and no vibrational terms. r²SCAN relaxed the atoms to about 0.025 eV/Å, and ran climbing-image elastic bands to 0.06, at the one k-point (¼, ¼, ¼) and without the program's default test that a top has only one unstable direction. Its energies are single points with a search for lower electronic states, on a shifted 2×2×2 mesh, with a smooth cutoff centred on 510 eV, and are extrapolated to no smearing. PBEsol and RPBE have the same structures, scaled to the host's volume in that functional, with no relaxation or search of their own, so a very low barrier can come out negative. They start from r²SCAN's state, or for a foreign guest from V to Ni afresh, with a moment on it.", "search": "The learned potential PET-MAD-S 1.6 tried 24 random vacancies, each with up to three of its nearest like atoms. 24 stayed open at both ends of a hop with a barrier, and each took its easiest such hop. r²SCAN ran 12 of them for the host's own atom, and these are among those that it confirmed. So they aren't a fair sample of all its sites, and probably favour that atom over a guest. A guest starts from that atom's band. The potential also relaxed three bowed paths for it, and r²SCAN ran the lowest that went another way, if that was about as low. Other neighbours' hops, and the vacancy's way back round the guest, weren't tried.", "definitions": "The substitution energy is that of exchanging a host atom for the guest, with both elements as reservoirs. It and the binding count from any lower state to which the host relaxed once its atom was put back (host_settled_by_eV). A vacancy's formation energy is against its own element too. The binding is positive where the guest makes the vacancy cheaper to form. The barrier is the path's top over its start. The activation over the host's own atom is the guest's barrier, less that atom's on the same hop and less the binding. An element's reference is its crystal, relaxed in each functional: black P, which swells by over 30% in RPBE; body-centred cubic W. A rate is (kT/h) exp(−barrier/kT), with that prefactor assumed, for a guest that is already at the start. It ignores the hop back, and so is no rate of diffusion. Neighbours lie within 0.45 Å of the sum of the two covalent radii. Charges and volumes are Bader's, and are null where the program warned of unstable basins at or beside the guest, and for Be, whose charges proved erratic. Moments are Hirshfeld's, and in a host that is otherwise no magnet a small one on the cell alone may be an artefact. atoms_near lists those within 3.6 Å of the guest, by their x, y and z from it in Å. band is at the one k-point, and gives each image's distance of the guest from its start in Å, and its energy in eV. Of the other bands, an unfinished one was usually stopped as too high, so its top is no saddle, and one to no well ends under 0.05 eV below its top. band's_warnings are the program's own codes. estimated_change_at_a_relaxed_volume_eV comes from the pressures and the bulk modulus, and isn't included in any value.", "lab_check": "This sort of host hasn't been checked. In metallic glasses, changes between guests in the main method's mean activation over the host's own atom missed those in measured activation energies of diffusion by 105% of their size.", "known_errors": "Sites differ, and one guest's barriers in one host scatter by a median 60% of their mean. A missed path leaves a barrier too high. Twice as many bowed paths from another seed moved 48 barriers by a mean of 0.000 eV (0.0% of their mean size). Going from the one k-point to the mesh moved 1309 barriers of voids and vacancies by a mean of 0.05 eV (5% of their mean size), and a 3×3×3 mesh then moved 16 voids' barriers by a mean of 0.02 eV (1% of their mean size). VASP's r²SCAN, on the same structures, differed from 23 barriers by a mean of 0.005 eV (0.5% of their mean size). The test of a top's order left 13 voids' barriers unchanged, 12 of them in metallic glasses. Three more, in trial cells of nitrides, gave no comparison, as the repeat found a lower start. No larger cell was tried.", "the_host": {"cells": "3 periodic cells with no surface, chosen from four or five for a low energy and no strong Bragg peak, though so small a cell can be partly ordered or demixed. Learned potentials quenched them from the melt (NEP89, under 1 GPa, at about 10 and 200 K/ps; PET-MAD-S 1.6 at about 400 K/ps), with springs to keep hot anions from pairing. The learned PET-MAD-S 1.6 annealed each briefly and kept whichever of 630 or more local disturbances, swaps of unlike atoms among them, lowered it, and r²SCAN relaxed it to about zero stress. Such a glass can still settle further, and a deposited film can be more porous, less pure or crystalline.", "atoms_in_a_cell": {"B": 22, "N": 18, "W": 70}, "in_r²SCAN_without_spin": {"density_g_cm3": 16.06, "one_cell's_rough_bulk_modulus_GPa": 290, "states_at_the_Fermi_level_per_eV_and_atom": 0.43, "mean_Bader_charges_e": {"B": -0.95, "N": -1.54, "W": 0.7}}}, "over_the_hops": {"on_W_sites": {"substitution_energy_eV": {"count": 4, "mean": {"r²SCAN": 0.68, "PBEsol": 0.47, "RPBE": 0.66}, "r²SCAN's_range": [-1.05, 1.52], "r²SCAN's_standard_error": 0.6, "methods'_agreement_beyond_0.05_eV": {"on_each_member's_sign": {"agree": 4, "disagree": 0}, "on_each_pair's_order": {"agree": 6, "disagree": 0}}}, "activation_over_the_host's_own_atom_eV": {"count": 2, "mean": {"r²SCAN": -0.6, "PBEsol": -0.51, "RPBE": -0.58}, "r²SCAN's_range": [-1.06, -0.14], "r²SCAN's_standard_error": 0.46, "methods'_agreement_beyond_0.05_eV": {"on_each_member's_sign": {"agree": 2, "disagree": 0}, "on_each_pair's_order": {"agree": 1, "disagree": 0}}}}}, "hops": [{"hop": 1, "cell": 2, "between_sites_of": "W", "no_binding": "The guest's places with and without the vacancy are 1.1 Å apart, so the difference between two sites might count as binding.", "substitution_energy_eV": {"r²SCAN": 0.81, "PBEsol": 0.54, "RPBE": 0.8}, "barrier_of_the_host's_own_atom_eV": {"r²SCAN": 1.01, "PBEsol": 0.71, "RPBE": 0.78}, "vacancy's_formation_energy_with_no_guest_eV": {"r²SCAN": 1.49, "PBEsol": 1.82, "RPBE": 1.51}, "in_r²SCAN": {"with_no_vacancy": {"distance_from_the_site_Å": 0.1, "neighbours": {"B": {"count": 1, "shortest_Å": 2.26, "mean_Å": 2.26}, "N": {"count": 1, "shortest_Å": 1.86, "mean_Å": 1.86}, "W": {"count": 7, "shortest_Å": 2.48, "mean_Å": 2.76}}, "charge_e": 0.06, "volume_Å³": 12.7, "moment_μB": 0.0}, "at_the_start": {"neighbours": {"B": {"count": 1, "shortest_Å": 2.06, "mean_Å": 2.06}, "W": {"count": 5, "shortest_Å": 2.47, "mean_Å": 2.62}}, "charge_e": -0.63, "volume_Å³": 16.1, "moment_μB": 0.0, "atoms_near": "B -1.74 0.19 1.09; B -0.10 2.13 -1.11; W -0.47 2.19 1.05; W 0.29 -0.04 2.51; W -1.21 -2.13 0.74; W 1.84 -1.73 0.90; N 2.40 -1.02 -1.09; N 0.50 -2.80 -0.28; W 1.11 -0.32 -2.62; N -1.04 -0.64 -2.69; B 2.55 0.16 1.80; W -2.57 1.96 -0.39; W -2.53 -1.67 -1.58"}, "at_the_top": {"neighbours": {"B": {"count": 1, "shortest_Å": 1.86, "mean_Å": 1.86}, "W": {"count": 4, "shortest_Å": 2.42, "mean_Å": 2.62}}, "charge_e": -0.46, "volume_Å³": 16.7, "moment_μB": 0.0, "atoms_near": "B -0.57 1.74 -0.36; W -0.71 1.41 1.84; W 0.98 -1.12 -1.93; W -1.07 0.70 -2.25; B -1.92 -0.62 1.90; N -1.30 -1.49 -2.00; B 2.37 1.29 -0.84; N 2.22 -1.79 -0.28; W -2.77 1.17 0.32; B -0.07 2.67 -1.63; W 1.31 2.93 0.43; W -0.05 -0.82 3.24; N 0.26 -3.40 0.43; W 1.64 -2.53 1.68; B 2.22 -0.62 2.61"}, "moving_most_across_the_top": "the guest", "at_the_end": {"neighbours": {"B": {"count": 2, "shortest_Å": 2.02, "mean_Å": 2.06}, "W": {"count": 5, "shortest_Å": 2.45, "mean_Å": 2.62}}, "charge_e": -0.62, "volume_Å³": 15.8, "moment_μB": 0.0}, "jump_Å": 1.78, "neighbours_left_behind": 4, "other_atoms_that_moved_over_1_Å": [], "band": [[0.0, 0.0], [0.0, 0.09], [0.0, 0.09], [0.2, 0.18], [0.8, 0.47], [1.1, 0.82], [1.5, 0.37], [1.6, 0.27], [1.8, 0.2]], "other_bands'_tops_eV": ["0.94"], "moved_with_spin": false, "rise_in_the_cell's_pressure_from_start_to_top_GPa": 0.02, "estimated_change_at_a_relaxed_volume_eV": {"barrier": 0.0}}}, {"hop": 2, "cell": 2, "between_sites_of": "W", "substitution_energy_eV": {"r²SCAN": 1.44, "PBEsol": 1.15, "RPBE": 1.34}, "activation_over_the_host's_own_atom_eV": {"r²SCAN": -1.06, "PBEsol": -0.8, "RPBE": -0.97}, "barrier_of_the_host's_own_atom_eV": {"r²SCAN": 1.18, "PBEsol": 1.02, "RPBE": 1.04}, "vacancy's_formation_energy_with_no_guest_eV": {"r²SCAN": 1.67, "PBEsol": 1.92, "RPBE": 1.61}, "in_r²SCAN": {"with_no_vacancy": {"distance_from_the_site_Å": 0.3, "neighbours": {"B": {"count": 1, "shortest_Å": 2.1, "mean_Å": 2.1}, "W": {"count": 8, "shortest_Å": 2.48, "mean_Å": 2.7}}, "charge_e": -0.59, "volume_Å³": 13.7, "moment_μB": 0.0}, "at_the_start": {"neighbours": {"B": {"count": 2, "shortest_Å": 2.1, "mean_Å": 2.17}, "W": {"count": 6, "shortest_Å": 2.35, "mean_Å": 2.66}}, "charge_e": -0.6, "volume_Å³": 15.1, "moment_μB": 0.0, "atoms_near": "B -0.26 2.02 0.50; B -2.01 -0.93 0.34; W -0.94 0.40 2.12; W 0.81 1.67 -1.49; W -1.32 -0.29 -2.10; N 2.10 -1.16 -1.01; W -2.33 1.35 -0.20; W 1.68 1.66 1.68; W 0.82 -2.25 -2.00; W -1.07 -2.29 1.90; B 0.36 -3.20 0.33; W -1.46 -2.78 -0.86; B 0.93 0.28 3.14; W 3.31 -0.09 0.21"}, "at_the_top": {"neighbours": {"B": {"count": 1, "shortest_Å": 2.1, "mean_Å": 2.1}, "W": {"count": 6, "shortest_Å": 2.36, "mean_Å": 2.67}}, "charge_e": -0.53, "volume_Å³": 15.5, "moment_μB": 0.0, "atoms_near": "B -0.56 1.99 0.32; W -1.30 0.39 1.94; W 0.51 1.63 -1.66; N 1.78 -1.23 -1.25; B -2.34 -0.94 0.15; W 1.36 1.69 1.54; W -1.58 -0.32 -2.25; W 2.88 -0.07 -0.02; W -2.64 1.32 -0.40; B 0.58 0.29 2.98; W -1.37 -2.28 1.69; B 0.05 -3.22 0.13; W 0.49 -2.31 -2.23; W -1.78 -2.79 -1.05"}, "moving_most_across_the_top": "the guest", "at_the_end": {"neighbours": {"B": {"count": 1, "shortest_Å": 1.94, "mean_Å": 1.94}, "W": {"count": 6, "shortest_Å": 2.51, "mean_Å": 2.72}}, "charge_e": -0.58, "volume_Å³": 17.2, "moment_μB": 0.0}, "jump_Å": 2.52, "neighbours_left_behind": 6, "other_atoms_that_moved_over_1_Å": [], "band": [[0.0, 0.0], [0.4, 0.07], [0.9, -0.17], [1.2, -0.32], [1.7, -0.9], [2.1, -1.13], [2.4, -1.61], [2.5, -1.77]], "other_bands'_tops_eV": ["0.07"], "moved_with_spin": false, "rise_in_the_cell's_pressure_from_start_to_top_GPa": -0.04, "estimated_change_at_a_relaxed_volume_eV": {"barrier": 0.0}}}, {"hop": 3, "cell": 3, "between_sites_of": "W", "left_the_site": "With no vacancy beside it, the guest slid 1.1 Å off the site.", "doubts": ["At the start, the guest lies over 1 Å from its place in the hop of the host's own atom."], "substitution_energy_eV": {"r²SCAN": -1.05, "PBEsol": -1.04, "RPBE": -0.97}, "activation_over_the_host's_own_atom_eV": {"r²SCAN": -0.14, "PBEsol": -0.22, "RPBE": -0.19}, "barrier_of_the_host's_own_atom_eV": {"r²SCAN": 0.77, "PBEsol": 0.74, "RPBE": 0.65}, "vacancy's_formation_energy_with_no_guest_eV": {"r²SCAN": 1.85, "PBEsol": 2.05, "RPBE": 1.83}, "in_r²SCAN": {"with_no_vacancy": {"distance_from_the_site_Å": 1.1, "neighbours": {"W": {"count": 7, "shortest_Å": 2.46, "mean_Å": 2.55}}, "charge_e": -0.97, "volume_Å³": 15.9, "moment_μB": 0.0}, "at_the_start": {"neighbours": {"W": {"count": 6, "shortest_Å": 2.44, "mean_Å": 2.56}}, "charge_e": -0.88, "volume_Å³": 17.7, "moment_μB": 0.0, "atoms_near": "W -0.43 -1.53 1.85; W 1.90 -1.65 0.01; W -0.69 1.10 2.16; W -0.54 -2.33 -0.81; W 0.38 2.59 0.19; W 2.46 0.94 -0.71; N -1.12 1.94 -1.78; N 1.36 0.85 -2.47; N 2.81 -0.11 1.18; W -2.29 2.20 -0.23; B 1.14 -2.05 -2.27; B 0.92 -0.04 3.19; N 3.29 -0.78 -1.19"}, "at_the_top": {"neighbours": {"W": {"count": 6, "shortest_Å": 2.4, "mean_Å": 2.68}}, "charge_e": -0.79, "volume_Å³": 18.4, "moment_μB": 0.0, "atoms_near": "W 0.60 -1.40 1.86; W 0.52 -2.21 -0.79; W 0.35 1.26 2.10; W -1.19 2.22 -0.27; N -0.06 2.12 -1.87; W 1.44 2.77 0.09; W -2.00 -1.67 -1.75; W 2.92 -1.52 -0.05; W -2.03 -1.08 2.65; W -1.46 1.02 -3.04; W -2.47 1.55 2.04; B -3.26 -1.45 0.13; W -3.40 0.66 -0.88; N 2.42 1.00 -2.46"}, "moving_most_across_the_top": "the guest", "at_the_end": {"neighbours": {"W": {"count": 8, "shortest_Å": 2.46, "mean_Å": 2.7}}, "charge_e": -0.86, "volume_Å³": 17.2, "moment_μB": 0.0}, "jump_Å": 1.93, "neighbours_left_behind": 3, "other_atoms_that_moved_over_1_Å": [], "band": [[0.0, 0.0], [0.1, 0.03], [0.3, 0.24], [0.7, 0.51], [1.0, 0.64], [1.4, 0.56], [1.7, 0.4], [1.9, 0.35]], "other_bands'_tops_eV": ["0.64"], "moved_with_spin": false, "rise_in_the_cell's_pressure_from_start_to_top_GPa": 0.0, "estimated_change_at_a_relaxed_volume_eV": {"barrier": 0.0}}}, {"hop": 4, "cell": 3, "between_sites_of": "W", "no_binding": "The guest's places with and without the vacancy are 1.5 Å apart, so the difference between two sites might count as binding.", "substitution_energy_eV": {"r²SCAN": 1.52, "PBEsol": 1.25, "RPBE": 1.46}, "barrier_of_the_host's_own_atom_eV": {"r²SCAN": 0.58, "PBEsol": 0.49, "RPBE": 0.55}, "vacancy's_formation_energy_with_no_guest_eV": {"r²SCAN": 2.36, "PBEsol": 2.52, "RPBE": 2.25}, "in_r²SCAN": {"with_no_vacancy": {"distance_from_the_site_Å": 0.5, "neighbours": {"B": {"count": 2, "shortest_Å": 2.0, "mean_Å": 2.09}, "W": {"count": 5, "shortest_Å": 2.38, "mean_Å": 2.47}}, "charge_e": -0.74, "volume_Å³": 13.3, "moment_μB": 0.0}, "at_the_start": {"neighbours": {"B": {"count": 2, "shortest_Å": 1.91, "mean_Å": 2.05}, "W": {"count": 5, "shortest_Å": 2.45, "mean_Å": 2.74}}, "charge_e": -0.63, "volume_Å³": 15.6, "moment_μB": 0.0, "atoms_near": "B -1.30 -1.21 -0.69; B 0.49 -0.22 2.13; W -0.80 2.18 0.80; W 2.29 0.35 -0.84; B 2.20 -0.76 1.30; B 1.16 2.41 -0.26; W 0.84 -1.74 -2.12; W -1.23 -1.95 1.73; N -2.45 1.02 1.15; W -2.79 0.83 -0.84; B 0.45 -3.10 0.64; W 2.24 1.75 1.53; W -0.35 3.12 -1.67"}, "at_the_top": {"neighbours": {"B": {"count": 1, "shortest_Å": 1.89, "mean_Å": 1.89}, "W": {"count": 5, "shortest_Å": 2.44, "mean_Å": 2.71}}, "charge_e": -0.72, "volume_Å³": 16.5, "moment_μB": 0.0, "atoms_near": "B -1.24 -1.40 -0.25; W -0.69 1.93 1.32; W 2.40 0.19 -0.42; B 1.27 2.19 0.23; W 0.93 -1.95 -1.70; W -2.67 0.62 -0.40; B 0.66 -0.41 2.69; N -2.37 0.80 1.59; B 2.22 -0.95 1.76; W -0.29 2.89 -1.17; W -1.17 -2.17 2.21; W 2.28 1.43 2.00; B 0.52 -3.32 1.11"}, "moving_most_across_the_top": "the guest", "at_the_end": {"neighbours": {"B": {"count": 1, "shortest_Å": 2.06, "mean_Å": 2.06}, "W": {"count": 9, "shortest_Å": 2.49, "mean_Å": 2.74}}, "charge_e": -0.91, "volume_Å³": 15.6, "moment_μB": 0.0}, "jump_Å": 1.72, "neighbours_left_behind": 2, "other_atoms_that_moved_over_1_Å": [], "band": [[0.0, 0.0], [0.2, 0.06], [0.5, 0.12], [1.0, -0.01], [1.3, -0.25], [1.6, -0.49], [1.7, -0.63], [1.7, -0.58], [1.7, -0.54]], "band's_warnings": ["neb_end_point"], "moved_with_spin": false, "rise_in_the_cell's_pressure_from_start_to_top_GPa": 0.03, "estimated_change_at_a_relaxed_volume_eV": {"barrier": 0.0}}}], "run_times": ["r²SCAN relaxations and elastic bands in our DFT code, for a hop into a vacancy, 4 runs (109 atoms): 33 to 39 s each on one H200.", "searches for lower electronic states, and single points in r²SCAN, PBEsol and RPBE, in our DFT code, 7 runs (109 to 110 atoms): 34 to 102 s each on one H200.", "a search for paths on the learned potential PET-MAD-S 1.6, 4 runs (109 atoms): 509 to 651 s each on 4 vCPUs (AMD EPYC).", "r²SCAN relaxations and elastic bands in our DFT code, for a hop into a vacancy, 4 runs (109 atoms): 43 to 94 s each on one H100.", "searches for lower electronic states, and single points in r²SCAN, PBEsol and RPBE, in our DFT code, 8 runs (109 to 110 atoms): 31 to 108 s each on one H100.", "r²SCAN relaxations in our DFT code, of a guest on the host's site, 4 runs (110 atoms): 182 to 329 s each on 8 vCPUs (AMD EPYC 9755).", "r²SCAN relaxation of an element's crystal in our DFT code, 2 runs (1 to 4 atoms): 9 to 27 s each on 8 vCPUs (AMD EPYC).", "PBEsol relaxation of an element's crystal in our DFT code, 2 runs (1 to 4 atoms): 7 to 21 s each on 8 vCPUs (AMD EPYC).", "RPBE relaxation of an element's crystal in our DFT code, 2 runs (1 to 4 atoms): 8 to 36 s each on 8 vCPUs (AMD EPYC)."]}